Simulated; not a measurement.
{"formula": "Ag2CrTi2S6", "space_group": "C2/m", "property": "refractive index and optical absorption", "method": {"name": "r²SCAN by independent particles, moved to HSE06's gap, without excitons, local fields, phonons or spin–orbit coupling", "program": "dft", "known_error": "We have no test on magnets, and in our tests on 54 other crystals with direct gaps over 1.2 eV, it missed the refractive index measured below the gap by 3% on average."}, "notes": ["HSE06 can open a false gap in a magnetic chalcogenide, pnictide or intermetallic compound of V, Cr, Fe, Co or Ni that is really a metal, or make a real gap far too wide: in one of our tests three times the measured one.", "The onsets share the error of HSE06's gap. In our tests on 44 magnetic insulators of 3d metals, HSE06 missed the measured gap, mostly an edge of absorption, by 0.7 eV on average, and was usually too wide.", "The remaining notes are on the crystal's structure and ground state.", "r²SCAN can choose the wrong magnetic order, or give one to a crystal that really has none."], "caution": "Some of these results are doubtful; see the notes after them.", "values": {"refractive_index_at_long_wavelengths": 3.1, "electronic_permittivity": 9.61, "refractive_index_at_589_nm": 3.65, "refractive_index_at_589_nm_by_polarisation": {"at 18° from c": 3.25, "along b": 3.96, "at 18° from a": 3.89}, "birefringence_at_long_wavelengths": 0.355, "birefringence_at_589_nm": 0.718, "abbe_number": null, "onset_of_direct_absorption_at_1_per_μm_eV": 1.66, "onset_above_band_gap_eV": 0.52, "onset_of_direct_absorption_at_10_per_μm_eV": 1.84, "direct_absorption_at_589_nm_per_μm": 17, "efficiency_of_an_ideal_solar_cell_0.5_μm_thick_by_direct_absorption_percent": 22.3}, "structure": {"cell": {"a": 5.996, "b": 10.659, "c": 8.139, "beta": 125.48}, "sites": [["Ag", "4g", 0, 0.1456, 0], ["Cr", "2c", 0, 0, 0.5], ["Ti", "4h", 0, 0.3506, 0.5], ["S", "4i", 0.498, 0, 0.72], ["S", "8j", 0.0005, 0.1652, 0.3007]], "relaxed_in": "r²SCAN", "starting_structure": "a calculated one from the Alexandria database"}, "ground_state": {"method": "r²SCAN", "program": "dft", "energy_above_hull_meV_per_atom": 39, "magnetic_order": "antiferromagnetic"}, "notes_on_the_results": {"notes": ["Every transition is moved up by 0.88 eV, which makes the least direct gap 1.15 eV, as in HSE06. That is also its band gap.", "The transition across r²SCAN's least direct gap is forbidden or nearly so: its Kane energy 2|p|²/m is under 0.01 eV. The first transition at that point whose mean Kane energy is 1 eV or more lies 2.56 eV higher.", "Direct absorption that is under 1 per μm, but can still matter in a thick piece, begins at the least direct gap of 1.15 eV.", "Some polarisation reaches 1 per μm at 1.33 eV, but from 1.37 to 1.57 eV none does, and only at 1.81 eV do they all. The first polarisation lies at 7° from a and the last nearly perpendicular to the ab plane, 87° apart. In between, the strongest absorption falls back to 0.51 per μm, at 1.45 eV.", "Up to 8 eV, the mean ε₂, smoothed, has peaks of 8.4 at 2.9 eV and 9.7 at 5.0 eV.", "Light of 589 nm lies above the direct gap, so the index there is the real part of a complex one, which we haven't tested and which can change fast with the wavelength. The mean index doesn't rise from 656 nm to 486, where it is 3.75 and 3.62, so it has no Abbe number.", "Sunlight (AM1.5G) offers 42.5 mA/cm² above the band gap of 1.15 eV, of which a film 500 nm thick on a mirror, with no reflection at its front, absorbs 28.6. With only the radiative loss of a perfect absorber with that gap, a film's efficiency would be 22.3%. That is as uncertain as the absorption near the edge.", "The shift exceeds the gap that it corrects, so the strength of the absorption near the edge is uncertain. Where that absorption is strong, the index is uncertain too, even at long wavelengths. In a magnet one shift for all transitions is crude, and those within an ion's own shell, which colour many such crystals, are missing.", "A weaker band lies below the main absorption, and the onset at 1 per μm may be either's.", "The remaining notes are on the crystal's structure and ground state.", "The crystal's relaxation moved far from the starting structure.", "Calculated moments can open a gap as narrow as this crystal's in one that is really a metal, as r²SCAN's do in TaSe₂, though a real gap may also be wider."]}, "run_times": {"this_property": ["HSE06 single point with band energies (22 atoms, 18 k-points, bands at 5 k-points, spin-polarised): 85 s on 16 vCPUs (AMD EPYC).", "r²SCAN single point with independent-particle optics, 2 runs (22 atoms, 240 k-points, spin-polarised): 2.8 min (1 k-point for the optics, 57 empty bands) and 56 min (113 empty bands) on 16 vCPUs (AMD EPYC).", "Together these used 16 vCPU-hours."]}}